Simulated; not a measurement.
{"formula": "LiCeP4O12", "space_group": "C2/c", "property": "surface energy and band edges", "of": {"face": "(0 0 1)", "termination": "O (out of PO2), with O at 1.06 Å, PO (out of PO2) at 1.40 Å and PO at 1.92 Å beneath it as cut"}, "method": {"name": "r²SCAN+U (U = 1 eV on Ce) on a slab", "program": "dft", "known_error": "Magnets with a gap are untested, and on ten faces of other crystals ionisation energies were on average 0.8 eV too low in r²SCAN and 0.4 eV off in HSE06, and up to 1.7 and 1.1 too low. No slab in those tests had a U."}, "notes": ["The slab was started in the crystal's magnetic order, and no other was tried at the face.", "The band edges are the crystal's own, and leave out the face's states in the gap.", "The moments are sizes, for each element's outermost atoms, however deep those lie. Each is within a sphere whose radius is about 0.4 of its atom's shortest bond, so a change in that bond at the face changes the value by that alone.", "The cut isn't flat, but goes round some atoms.", "The cut breaks 6.8 Ce–O (2.46 to 2.54 Å) and 3.4 Li–O (1.94 Å) bonds per nm², for the two new faces together.", "The slab is bare and stoichiometric. A learned potential (PET-OMat) chose its cut and starting positions, from which r²SCAN+U relaxed it, with its middle held. A reconstruction may have been missed.", "The remaining notes are on the crystal's structure and ground state.", "In our tests on UO₂, CeO₂ and CeF₃, the gap in r²SCAN+U was about 1 to 3 eV too narrow (against the measured gaps in Chen and Kaltsoyannis, J. Phys. Chem. C 126, 11426, 2022; Lukens et al., Chemical Science, 2023; and Itoh et al., Journal of Luminescence, 2009).", "r²SCAN+U can choose the wrong magnetic order, or give one to a crystal that really has none."], "caution": "Some of these results are doubtful; see the notes after them.", "values": {"surface_energy_J_per_m2": 0.79, "ionisation_energy_eV": 6.89, "electron_affinity_eV": 4.83, "gap_at_face_eV": 1.83, "empty_surface_states_below_conduction_bottom_eV": 0.23, "tensile_surface_stress_averaged_over_directions_N_per_m": 0.3, "outer_atoms_move_out_from_slab_middle_A": {"O": 0.18}, "moment_within_spheres_of_topmost_atoms_μB": {"Ce": 0.94}, "their_moment_within_spheres_in_the_crystal_μB": {"Ce": 0.95}}, "structure": {"cell": {"a": 16.536, "b": 7.1, "c": 9.868, "beta": 126.42}, "sites": [["Li", "4e", 0, 0.1999, 0.25], ["Ce", "4e", 0, 0.6977, 0.25], ["P", "8f", 0.1386, 0.0614, 0.1647], ["P", "8f", 0.1495, 0.3363, 0.5965], ["O", "8f", 0.0653, 0.009, 0.201], ["O", "8f", 0.0752, 0.3953, 0.4175], ["O", "8f", 0.1148, 0.2237, 0.0514], ["O", "8f", 0.1307, 0.3821, 0.7227], ["O", "8f", 0.1615, 0.1129, 0.5906], ["O", "8f", 0.2433, 0.092, 0.3453]], "relaxed_in": "r²SCAN+U (U = 1 eV on Ce)", "starting_structure": "a measured one from the Crystallography Open Database", "slab": {"atoms": 108, "thickness_A": 23.8, "surface_cell": {"a": 7.1, "b": 9.0, "gamma": 113.2}}}, "ground_state": {"method": "r²SCAN+U", "program": "dft", "energy_above_hull_meV_per_atom": 0, "magnetic_order": "ferromagnetic", "kind_of_order_is_decided_in_this_method": false}, "notes_on_the_results": {"notes": ["A calculation of the band edges in HSE06 failed.", "In the slab's middle, the orbitals that have a U started from the crystal's own filling. Near its faces they went on from a thinner slab's, which had started from that too. The free atoms were slightly shaken. Some or all of the outer Ce ions ended in another filling than the crystal's. The outer ions' other fillings weren't searched, and one may lie lower.", "The remaining notes are on the crystal's structure and ground state.", "The magnetic order is undecided, since the lowest states are too close to rank with confidence."]}, "run_times": {"this_property": ["The learned potential PET-OMat, first guess at the structure, which DFT may not use (36 atoms): 18 s on 4 vCPUs (AMD EPYC).", "The learned potential PET-OMat, screening and relaxations of candidate slabs, 5 runs: from 2.8 min (at most 96 atoms, 1 face) to 17 min (at most 200 atoms, 9 faces) on 16 vCPUs (AMD EPYC), summing to 33 min.", "r²SCAN+U relaxation in a fixed cell, 7 runs (spin-polarised): from 6.5 min (36 atoms, 36 k-points, 7 steps) to 60 min (108 atoms, 6 k-points, cell with vacuum, 9 steps) on 16 vCPUs (AMD EPYC), summing to 3.9 h.", "r²SCAN+U relaxation in a fixed cell (72 atoms, 4 k-points, spin-polarised, cell with vacuum, 45 steps): 3.0 h on 32 vCPUs (AMD EPYC).", "r²SCAN+U single point, 10 runs (spin-polarised): from 63 s (36 atoms, 36 k-points) to 11 min (108 atoms, 9 k-points, cell with vacuum) on 16 vCPUs (AMD EPYC), summing to 39 min.", "r²SCAN+U single point with band energies, 2 runs (108 atoms, 9 k-points, spin-polarised, cell with vacuum): 12 min (bands at 17 k-points) and 16 min (bands at 20 k-points) on 32 vCPUs.", "r²SCAN+U single point with band energies (36 atoms, 3×3×3 k-mesh, bands at 1 k-point, spin-polarised): 52 s on 16 vCPUs (AMD EPYC).", "HSE06 single point with band energies (36 atoms, 3×3×3 k-mesh, bands at 2 k-points, spin-polarised): 10 min on 16 vCPUs (AMD EPYC).", "HSE06 single point, unfinished (72 atoms, 4 k-points, spin-polarised, cell with vacuum): 6.3 h on 16 vCPUs (AMD EPYC).", "HSE06 single point (72 atoms, 4 k-points, spin-polarised, cell with vacuum): 4.5 h on 16 vCPUs (AMD EPYC).", "r²SCAN+U relaxation in a fixed cell, with its SCF unconverged, 2 runs (72 atoms, 4 k-points, spin-polarised, cell with vacuum): 5.9 to 9.0 min each on 16 vCPUs (AMD EPYC).", "r²SCAN+U relaxation in a fixed cell, unfinished (72 atoms, 4 k-points, spin-polarised, cell with vacuum): 5.0 h on 32 vCPUs (AMD EPYC).", "Together these used 531 vCPU-hours.", "These runs were for 4 cuts of its faces together."]}}